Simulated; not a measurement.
{"formula": "ScAuGe", "space_group": "P-62m", "property": "orbital make-up of the electronic states", "method": {"name": "r²SCAN, with Löwdin's projections of the states", "program": "our DFT code", "known_error": "In our tests on 61 crystals, our DFT code and VASP agreed within 0.05 eV on a centre and 1 point on a share nine times in ten, but another choice of orbitals often changes a share by 10 to 60% of itself, and typically moves a centre by 0.1 eV, or by 0.3 for an early metal's d and 0.7 for a metal's p."}, "notes": ["Our DFT code projects the states on free atoms' orbitals, made orthogonal by Löwdin's method, and our own script averages over energy, so counts and shares are approximate.", "A shell's centre is the mean energy of the middle 80% of its filled states, over all its element's atoms, and its marks are the means around their 10% and 90% points. Its count includes its share of the bonds, so a formally empty shell has one too.", "Energies are from the Fermi level, and states are counted down to −12 eV, or −17 for Sc 3d, Ge 4s and Ge 4p. A shell may have gaps between its marks, so its centre is a mean and needn't be a level. Weight in a distant band can pull a mark far out, and the centre too.", "Densities of states are of both spins, and are converged to about 5%, except beside narrow peaks and in dips. Those at the Fermi level are averaged over about 0.1 eV, so beside a steep edge they take in its tail.", "The rest of the states lies in shells that aren't named, such as most elements' outer s, or in no orbital, as between the atoms. Most metals' empty p shells aren't projected on, so their neighbours' counts and shares take in part of that weight.", "The d shell of Sc is wide enough to take in part of the neighbours' states, so its weight in the filled states and at the Fermi level can be too high.", "These states are calculated without spin–orbit coupling, which would split Au 5d."], "caution": "The crystal's structure or ground state is in some doubt; see the notes after the results.", "values": {"filled_shells": {"Sc 3d": {"electrons_per_atom": 1.9, "centre_eV": -2.43, "lower_mark_eV": -7.1, "upper_mark_eV": -0.5}, "Au 5d": {"electrons_per_atom": 9.6, "centre_eV": -5.57, "lower_mark_eV": -6.7, "upper_mark_eV": -3.7}, "Ge 4s": {"electrons_per_atom": 1.5, "centre_eV": -9.38, "lower_mark_eV": -10.9, "upper_mark_eV": -3.5}, "Ge 4p": {"electrons_per_atom": 3.4, "centre_eV": -3.48, "lower_mark_eV": -6.7, "upper_mark_eV": -1.0}}, "states_at_the_fermi_level_per_eV_per_atom": 0.17, "mean_states_per_eV_per_atom_in_ranges_from_the_fermi_level": {"−1.5 to 0 eV": 0.41, "−0.3 to 0 eV": 0.17, "0 to 0.3 eV": 0.16, "0 to 1.5 eV": 0.61}, "shares_at_the_fermi_level_percent": {"Sc 3d": 72, "Ge 4p": 15, "Au 5d": 5, "the rest": 8}, "states_at_the_fermi_level_per_eV_per_atom_of_its_element": {"Sc 3d": 0.36, "Au 5d": 0.026, "Ge 4s": 0.002, "Ge 4p": 0.074}}, "structure": {"cell": {"a": 6.903, "c": 3.977}, "sites": [["Sc", "3f", 0.4109, 0, 0], ["Au", "3g", 0.7341, 0, 0.5], ["Ge", "1a", 0, 0, 0], ["Ge", "2d", "1/3", "2/3", 0.5]], "relaxed_in": "r²SCAN", "starting_structure": "a calculated one from the Open Quantum Materials Database"}, "ground_state": {"method": "r²SCAN", "program": "our DFT code", "energy_above_hull_meV_per_atom": 17, "magnetic_order": "none"}, "notes_on_the_results": {"notes": ["Within 1.5 eV of the Fermi level the density of states, per eV and atom and averaged over about 0.1 eV, is highest (1.05) at +1.00 eV. Within 1.5 eV of the Fermi level it is lowest (0.15) at +0.10 eV.", "The remaining notes are on the crystal's structure and ground state.", "The crystal lies 17 meV per atom above another structure of this formula, a measured one (COD 1510169) in space group P6_3mc."]}, "run_times": {"this_property": ["Our DFT code, r²SCAN single point with density of states (9 atoms, 324 k-points, 2,057-point k-mesh for the density of states): 32 s on 16 vCPUs (Intel Xeon)."]}}